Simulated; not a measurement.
{"material": "amorphous SiO₂/largely crystalline HfO₂ with an oxide layer of 50% In and 50% Nd", "family": "dipole layers between amorphous silica and largely crystalline hafnia", "design": {"dopant": "Nd", "codopant": "In", "share": 50}, "added_cations_1e14_per_cm2": {"In": 3.63, "Nd": 3.63}, "method": "Learned potentials made this structure. NEP89 quenched the two films, and PET-MAD relaxed them, and then, with every mass set to 25 u, melted the middle of the stack at 5000 K, held it at 3200 K for 4.5 ps, cooled it to 1400 K in 9 ps and then to 100 K, and relaxed it. r²SCAN in our DFT code at 500 eV (PAW, Γ point, dipole correction) then relaxed it for up to 12 steps, towards 0.12 eV/Å. Atoms tagged 0 stayed where the potentials put them, and those tagged 2 moved as one body. The undoped stacks' and crystalline oxides' values were calculated beforehand in our DFT code, with the same PAW files. A threshold shift is the vacuum step of a blank, which is the same stack with a layer of HfO₂, less this stack's. The learned potential is poor for open 4f shells, so it melted La in place of Nd, and only the DFT relaxation tells the two apart. There Nd is trivalent, with its 4f electrons held in the core, so their levels are left out of the gap.", "check_against_measurements": "This method missed its check: for six elements, differences between mean shifts were 0.32 V off, where 0.25 was allowed and predicting no change gives 0.44. That supports a large change's direction, and not its size. The other quantities are unchecked. No measured shift was compared for In. No measured shift was compared for Nd.", "limits": "There is no silicon channel, gate metal or fixed charge, and the layer was put at the interface by hand. The potentials have no explicit long-range electrostatics. PET-MAD's energies favour large dipoles more than r²SCAN's do, so it probably exaggerates differences between layers. The slab's free faces can set its gap. The melt's height is fixed by an assumed volume for each oxide, which the added thickness mostly repeats.", "note": "This is one small glass. Its step scatters from glass to glass by 0.6 to 1.2 V, depending on the layer, so only the mean of many is a prediction. A state's shares are as our DFT code divides it among the atoms, and another division would give other shares.", "caution": "Some of these results are doubtful; see the notes after them.", "zero_of_the_shifts": "The blank only adds HfO₂ to HfO₂, which should shift nothing, yet its vacuum step lies 0.26 ± 0.05 V from that of the stack with no layer, for an unknown cause. So the zero of these shifts is unsure by about that much, and those from the blank were mostly more negative than the measured ones.", "threshold_shift_of_all_cells_V": {"mean": -0.443, "standard_error": 0.072, "cells": 127, "mean_from_the_stack_with_no_layer": -0.181}, "r2SCAN": {"vacuum_step_hafnia_less_silica_eV": -2.041, "slab_gap_eV": 2.767, "highest_filled_state_shares": {"O": 0.96, "Si": 0.02, "Hf": 0.0, "In": 0.01, "Nd": 0.01}, "lowest_empty_state_shares": {"O": 0.48, "Si": 0.04, "Hf": 0.0, "In": 0.45, "Nd": 0.02}, "threshold_shift_V": 0.346, "largest_force_left_eV_per_angstrom": 0.051, "dopants": {"In": {"effective_coordination_number": 4.25, "oxygen_bond_angstrom": 2.097, "share_of_its_oxygens_on_Si": 0.87, "share_of_its_oxygens_on_Hf": 0.07}, "Nd": {"effective_coordination_number": 5.76, "oxygen_bond_angstrom": 2.418, "share_of_its_oxygens_on_Si": 0.7, "share_of_its_oxygens_on_Hf": 0.5}}, "Si_O_Si_bridges": 36, "oxygens_on_one_Si": 24, "O_O_bonds": 0}, "structure_from_the_learned_potentials": {"cell_angstrom": [10.5, 10.5, 29.0], "elements": "O O O O O Si Si O O O O O O O Si O O Si O O O Si Si Si Si O O Si O O O Si O Si O O O O O O O Si O O O Si O Si O O Si Si O O Si O Si O O Si Si O O O Si O Si O O Si O Si O O O O Hf Hf O Hf Hf O O O O O O O O Hf O O Hf Hf O Hf O Hf Hf O O O Hf O Hf Hf O Hf O Hf O O O O Hf O Hf Hf O Hf O Hf O Hf O O O O O O O O O O O O O O O Hf Hf Hf O O In In O O In O O O O O Nd O O O O O Nd Nd Nd In", "tags": "00010000110000011110000101110100111110010010011010111110110100111001111021121221221111122221212221111121122211212212122211121112221211222121211211111111111111111111", "positions_angstrom": [[8.595, 2.858, 5.117], [7.49, 2.323, 7.427], [4.572, 2.184, 7.712], [5.517, 4.853, 11.542], [8.938, 7.068, 8.369], [7.246, 3.088, 6.018], [4.482, 1.883, 6.122], [7.182, 4.684, 6.301], [4.258, 1.26, 15.38], [3.47, 0.764, 9.618], [0.291, 10.341, 7.782], [3.583, 8.041, 5.665], [9.866, 8.601, 6.076], [5.073, 6.066, 6.23], [10.054, 2.414, 5.719], [7.298, 5.993, 16.388], [4.563, 8.995, 10.32], [4.821, 1.536, 9.146], [5.169, 2.82, 10.085], [5.875, 2.416, 5.438], [7.478, 7.368, 6.267], [3.532, 6.531, 6.269], [8.811, 2.454, 8.35], [6.112, 9.622, 10.261], [6.568, 6.095, 6.804], [8.584, 3.76, 9.265], [2.016, 9.167, 10.388], [6.943, 0.972, 12.752], [2.935, 6.519, 7.79], [0.993, 5.686, 9.46], [10.207, 0.818, 5.381], [3.209, 9.513, 6.253], [3.369, 3.313, 12.067], [0.736, 9.806, 11.267], [7.873, 7.954, 17.826], [1.291, 9.581, 15.988], [8.958, 1.141, 9.256], [2.65, 5.409, 5.456], [6.499, 6.269, 8.425], [8.52, 1.272, 12.978], [4.184, 0.282, 5.878], [2.167, 3.931, 5.997], [9.178, 3.512, 11.719], [8.343, 9.506, 7.894], [10.048, 2.59, 7.329], [7.646, 6.914, 9.406], [8.162, 3.838, 14.06], [9.527, 10.202, 8.792], [8.088, 5.97, 10.636], [0.786, 3.398, 5.293], [4.247, 4.003, 10.917], [2.281, 4.36, 15.838], [10.004, 9.562, 10.189], [5.986, 0.373, 9.206], [9.115, 2.811, 13.19], [2.064, 4.099, 7.631], [3.238, 9.652, 9.474], [6.595, 10.291, 11.653], [1.741, 9.798, 5.657], [8.556, 7.079, 16.552], [8.673, 8.107, 7.1], [3.147, 9.31, 7.855], [0.289, 5.865, 12.563], [0.386, 8.931, 12.556], [1.712, 5.969, 13.251], [3.262, 2.797, 5.592], [2.335, 5.307, 8.702], [7.058, 8.351, 9.947], [4.056, 9.436, 14.09], [5.074, 10.416, 14.972], [2.937, 6.176, 12.176], [0.245, 10.005, 6.192], [3.942, 2.684, 23.816], [5.099, 2.734, 20.287], [5.129, 4.535, 18.091], [1.5, 2.684, 23.877], [9.02, 0.75, 19.637], [2.649, 4.433, 23.451], [9.15, 7.933, 21.862], [1.021, 9.734, 17.906], [0.061, 6.182, 22.352], [9.19, 9.688, 23.812], [5.129, 6.086, 20.215], [2.639, 5.987, 19.571], [2.28, 0.52, 18.766], [7.728, 0.73, 18.118], [1.862, 4.667, 14.273], [9.19, 2.687, 23.815], [6.748, 2.685, 23.869], [2.648, 0.933, 23.45], [6.429, 0.935, 22.051], [7.876, 6.248, 19.881], [7.895, 4.434, 23.444], [3.832, 4.283, 19.728], [1.5, 9.681, 23.875], [0.063, 2.685, 22.346], [9.152, 0.941, 21.859], [1.278, 2.516, 18.541], [3.878, 1.178, 19.748], [10.294, 9.727, 20.145], [3.305, 2.892, 18.174], [10.469, 2.62, 14.014], [2.649, 7.932, 23.452], [5.124, 0.968, 18.139], [1.032, 6.359, 18.297], [5.311, 6.185, 22.342], [6.425, 4.435, 22.053], [7.896, 7.934, 23.444], [7.663, 9.537, 19.933], [4.898, 2.62, 16.861], [3.902, 0.935, 21.865], [10.411, 8.081, 18.234], [6.749, 6.186, 23.868], [3.942, 9.687, 23.822], [8.961, 7.996, 19.726], [3.9, 7.939, 21.865], [3.914, 7.695, 19.7], [7.898, 0.935, 23.442], [1.177, 0.934, 22.061], [0.064, 9.682, 22.346], [10.397, 6.322, 20.167], [9.246, 4.58, 19.782], [1.34, 3.191, 16.462], [5.311, 2.685, 22.343], [9.763, 6.02, 16.967], [4.923, 6.65, 14.351], [9.941, 2.599, 20.12], [1.175, 4.436, 22.065], [1.502, 6.182, 23.883], [3.945, 6.185, 23.819], [8.989, 7.997, 15.32], [6.75, 9.686, 23.87], [2.484, 8.191, 18.286], [4.812, 9.667, 20.001], [9.146, 4.441, 21.86], [3.898, 4.439, 21.862], [9.19, 6.184, 23.824], [7.894, 4.164, 18.426], [1.177, 7.929, 22.063], [6.347, 9.822, 18.265], [5.311, 9.686, 22.347], [6.54, 5.892, 18.375], [1.16, 0.79, 11.734], [6.427, 7.936, 22.053], [10.066, 5.193, 10.757], [7.218, 3.805, 10.846], [1.951, 7.271, 14.271], [2.241, 5.749, 16.721], [0.265, 8.539, 14.503], [6.342, 2.434, 12.411], [6.535, 3.183, 15.988], [0.406, 4.385, 18.588], [3.479, 4.776, 9.732], [5.232, 7.626, 18.166], [8.824, 3.738, 16.284], [6.377, 0.332, 14.126], [2.351, 2.768, 20.279], [10.393, 1.002, 18.066], [3.836, 3.895, 15.604], [5.51, 9.537, 16.286], [5.77, 4.404, 14.029], [3.81, 7.682, 16.083], [2.058, 1.996, 13.388], [3.968, 7.756, 12.862]]}, "structure_after_r2SCAN": {"cell_angstrom": [10.5, 10.5, 29.0], "elements": "O O O O O Si Si O O O O O O O Si O O Si O O O Si Si Si Si O O Si O O O Si O Si O O O O O O O Si O O O Si O Si O O Si Si O O Si O Si O O Si Si O O O Si O Si O O Si O Si O O O O Hf Hf O Hf Hf O O O O O O O O Hf O O Hf Hf O Hf O Hf Hf O O O Hf O Hf Hf O Hf O Hf O O O O Hf O Hf Hf O Hf O Hf O Hf O O O O O O O O O O O O O O O Hf Hf Hf O O In In O O In O O O O O Nd O O O O O Nd Nd Nd In", "tags": "00010000110000011110000101110100111110010010011010111110110100111001111021121221221111122221212221111121122211212212122211121112221211222121211211111111111111111111", "positions_angstrom": [[8.595, 2.858, 5.117], [7.49, 2.323, 7.427], [4.572, 2.184, 7.712], [5.487, 4.791, 11.529], [8.938, 7.068, 8.369], [7.246, 3.088, 6.018], [4.482, 1.883, 6.122], [7.182, 4.684, 6.301], [4.136, 0.99, 15.053], [3.497, 0.723, 9.642], [0.291, 10.341, 7.782], [3.583, 8.041, 5.665], [9.866, 8.601, 6.076], [5.073, 6.066, 6.23], [10.054, 2.414, 5.719], [7.287, 5.59, 15.942], [4.567, 8.92, 10.306], [4.835, 1.489, 9.117], [5.233, 2.767, 10.044], [5.875, 2.416, 5.438], [7.478, 7.368, 6.267], [3.532, 6.531, 6.269], [8.811, 2.454, 8.35], [6.113, 9.581, 10.187], [6.568, 6.095, 6.804], [8.567, 3.803, 9.192], [2.02, 9.087, 10.321], [6.947, 0.93, 12.667], [2.935, 6.519, 7.79], [0.998, 5.7, 9.449], [10.207, 0.818, 5.381], [3.209, 9.513, 6.253], [3.324, 3.127, 11.888], [0.74, 9.677, 11.214], [7.835, 7.497, 17.45], [1.402, 9.162, 15.733], [8.956, 1.145, 9.26], [2.65, 5.409, 5.456], [6.499, 6.269, 8.425], [8.53, 1.18, 12.871], [4.184, 0.282, 5.878], [2.167, 3.931, 5.997], [9.27, 3.312, 11.507], [8.343, 9.506, 7.894], [10.048, 2.59, 7.329], [7.654, 6.884, 9.401], [8.268, 3.825, 13.786], [9.527, 10.202, 8.792], [8.068, 5.93, 10.633], [0.786, 3.398, 5.293], [4.236, 3.929, 10.86], [2.453, 4.116, 15.507], [9.988, 9.524, 10.156], [5.951, 0.279, 9.083], [9.183, 2.695, 12.996], [2.064, 4.099, 7.631], [3.245, 9.62, 9.459], [6.595, 10.316, 11.523], [1.741, 9.798, 5.657], [8.527, 6.689, 16.141], [8.673, 8.107, 7.1], [3.147, 9.31, 7.855], [0.254, 5.668, 12.478], [0.382, 8.657, 12.372], [1.736, 5.768, 13.035], [3.262, 2.797, 5.592], [2.335, 5.307, 8.702], [7.062, 8.309, 9.944], [4.054, 9.225, 13.688], [5.003, 10.173, 14.636], [2.888, 6.038, 11.918], [0.245, 10.005, 6.192], [3.975, 2.315, 23.402], [5.154, 2.379, 19.894], [5.183, 4.155, 17.705], [1.533, 2.314, 23.463], [9.047, 0.396, 19.209], [2.682, 4.064, 23.037], [9.182, 7.563, 21.448], [1.021, 9.375, 17.624], [0.094, 5.813, 21.938], [9.223, 9.319, 23.399], [5.18, 5.715, 19.8], [2.67, 5.61, 19.187], [2.325, 0.17, 18.39], [7.802, 0.291, 17.665], [1.97, 4.409, 13.973], [9.222, 2.318, 23.401], [6.781, 2.316, 23.456], [2.681, 0.563, 23.036], [6.462, 0.566, 21.638], [7.897, 5.872, 19.515], [7.928, 4.065, 23.03], [3.873, 3.92, 19.328], [1.533, 9.312, 23.461], [0.096, 2.315, 21.932], [9.185, 0.572, 21.445], [1.363, 2.158, 18.104], [3.938, 0.825, 19.334], [10.334, 9.374, 19.708], [3.404, 2.495, 17.81], [10.454, 2.486, 13.943], [2.682, 7.562, 23.038], [5.233, 0.655, 17.769], [1.053, 6.005, 17.928], [5.344, 5.816, 21.928], [6.458, 4.066, 21.639], [7.929, 7.565, 23.03], [7.69, 9.17, 19.53], [5.005, 2.304, 16.478], [3.934, 0.566, 21.451], [10.385, 7.705, 17.827], [6.782, 5.816, 23.454], [3.975, 9.318, 23.408], [8.955, 7.616, 19.325], [3.933, 7.57, 21.452], [3.945, 7.318, 19.282], [7.931, 0.566, 23.028], [1.21, 0.565, 21.647], [0.097, 9.313, 21.932], [10.426, 5.947, 19.757], [9.28, 4.197, 19.368], [1.57, 2.872, 16.08], [5.344, 2.315, 21.93], [9.763, 5.662, 16.544], [4.903, 6.52, 14.084], [9.96, 2.237, 19.727], [1.208, 4.066, 21.651], [1.535, 5.813, 23.469], [3.978, 5.816, 23.405], [8.908, 7.689, 14.966], [6.783, 9.316, 23.456], [2.455, 7.846, 17.99], [4.848, 9.297, 19.576], [9.18, 4.071, 21.446], [3.931, 4.069, 21.448], [9.223, 5.815, 23.41], [7.922, 3.82, 18.033], [1.21, 7.56, 21.65], [6.355, 9.462, 17.854], [5.344, 9.316, 21.933], [6.559, 5.54, 18.002], [1.162, 0.618, 11.779], [6.46, 7.567, 21.64], [10.031, 5.1, 10.643], [7.206, 3.751, 10.798], [1.931, 6.992, 14.119], [2.357, 5.463, 16.417], [0.23, 8.207, 14.271], [6.361, 2.408, 12.382], [6.667, 2.807, 15.654], [0.416, 4.008, 18.136], [3.523, 4.723, 9.655], [5.195, 7.233, 17.721], [8.927, 3.432, 15.918], [6.377, 0.19, 13.987], [2.378, 2.432, 19.865], [10.435, 0.676, 17.659], [4.008, 3.674, 15.25], [5.389, 9.254, 15.944], [5.963, 4.414, 13.96], [3.639, 7.564, 15.702], [2.121, 1.881, 13.32], [4.11, 7.537, 12.453]]}, "notes_on_the_results": {"known_limit": "Where our DFT code holds a lanthanide's 4f shell in the core, it uses pslibrary's PAW files with an added f projector. That projector was set by agreement with VASP, so a repeat in VASP isn't wholly independent. "}, "run_times": ["melt and quench of 2 cells with the learned potential PET-MAD, 64 runs (164 atoms): 2,757 to 4,960 s each on 4 vCPUs (AMD EPYC, Intel Xeon).", "r²SCAN relaxation in our DFT code, 127 runs (164 atoms): 118 to 1,465 s each on 16 vCPUs (AMD EPYC, Intel Xeon).", "HSE06 single point in our DFT code, 4 runs (164 atoms): 840 to 1,235 s each on 16 vCPUs (Intel Xeon)."]}